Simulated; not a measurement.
{"formula": "WIr5Ga4", "space_group": "P4/mmm", "property": "plasma frequency and Fermi velocity", "method": {"name": "r²SCAN", "program": "The DFT code and BoltzTraP2 26.3.1", "known_error": "In our tests on 28 metals, its plasma frequencies missed the measured ones by 13% in the median and were mostly too high, most of all in the magnets Fe and FeSn, at 1.7 and 2.6 times the measured."}, "notes": ["BoltzTraP2 interpolated the bands from 2484 irreducible k-points. The sums over the Fermi surface are at 300 K, without spin–orbit coupling. The plasma frequency is Drude's, unscreened. All electrons are taken to have one mean free path λ, which isn't calculated. Correlations that make electrons heavier are left out."], "values": {"plasma_frequency_eV": 5.32, "rms_fermi_velocity_1e5_m_per_s": 6.77, "resistivity_times_mean_free_path_1e-16_ohm_m2": 13.0, "lowest_plasma_frequency_eV": 5.14, "highest_plasma_frequency_eV": 5.41, "resistivity_times_mean_free_path_along_best_axis_1e-16_ohm_m2": 12.4, "resistivity_times_mean_free_path_along_worst_axis_1e-16_ohm_m2": 14.2}, "structure": {"cell": {"a": 2.887, "c": 16.861}, "sites": [["W", "1a", 0, 0, 0], ["Ir", "1d", 0.5, 0.5, 0.5], ["Ir", "2h", 0.5, 0.5, 0.1093], ["Ir", "2h", 0.5, 0.5, 0.3044], ["Ga", "2g", 0, 0, 0.2089], ["Ga", "2g", 0, 0, 0.4028]], "relaxed_in": "r²SCAN", "starting_structure": "a calculated one from the Alexandria database"}, "ground_state": {"method": "r²SCAN", "program": "dft", "energy_above_hull_meV_per_atom": 66, "magnetic_order": "none"}, "notes_on_the_results": {"notes": ["The plasma frequency is 5.41 eV in the ab plane and 5.14 along c, with a root mean square of 5.32. On their own k-mesh, these sums have 0.33 states per eV and atom at the Fermi level.", "The resistivity times λ is 12.4 × 10⁻¹⁶ Ω m² in the ab plane and 14.2 along c, with a harmonic mean of 13.0."]}, "run_times": {"this_property": ["r²SCAN single point with band energies (10 atoms, 392 k-points, bands at 70 k-points): 11 s on 4 vCPUs (AMD EPYC).", "r²SCAN single point with band energies, 9 runs (10 atoms, 392 k-points): from 12 s (bands at 162 k-points) to 51 s (bands at 972 k-points) on 16 vCPUs (Intel Xeon), summing to 3.8 min.", "BoltzTraP2, band interpolation and Boltzmann transport, 5 runs (10 atoms): from 11 s (12 bands, 387 irreducible k-points) to 60 s (11 bands, 2,484 irreducible k-points) on 4 vCPUs (AMD EPYC), summing to 1.9 min.", "Together these used 69 vCPU-minutes."]}}